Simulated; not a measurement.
{"title": "the dangling bond of (*Si)₂(*SiF)Si• taking Cl from Cl₂, on Si(100)-(2×1), with one F on each dimer atom", "sort": "a dangling bond's halogenation", "process": "chemical etching, by neutral molecules or atoms in a vacuum, with no ions, light or solvent", "equation": "(*Si)₂(*SiF)Si• + Cl₂(g) → (*Si)₂(*SiF)SiCl + Cl(g)", "notation": "A star marks an atom that is bound to the rest of the solid, a dot a dangling bond, and (g) one molecule or atom in the gas.", "surface": "Si(100)-(2×1), with one F on each dimer atom. On the reacting Si atom, F was taken off, which leaves a dangling bond.", "molecules": ["Cl₂, chlorine"], "series": [{"series": "A dangling bond takes a halogen from a molecule (the surface: Si(100)-(2×1), with one F on each dimer atom; the site: 1; the atom's end groups: none; the atom's bonds to the solid: 3)", "what_changes": "the etchant", "here": "Cl₂"}, {"series": "A dangling bond takes a halogen from a molecule (the etchant: Cl₂; the atom's end groups: none; the atom's bonds to the solid: 3)", "what_changes": "the surface and its site", "here": "Si(100)-(2×1), with one F on each dimer atom; site 1; (*Si)₂(*SiF)Si"}], "method": {"slab": "The slab was cut from the bulk crystal, with 7 atomic layers and an H-capped back. The lowest 2 layers and their H are held. For this record DFT relaxed all but the 32 held atoms of the slab's 79 (Si₅₆H₁₆F₇), in a periodic cell of 10.87 by 10.87 Å at 90° (1.18 nm²) that is 27.5 Å high.", "dft": "Plane-wave PAW DFT, with a cutoff of 570 eV (around which the plane waves fade out), a 2×2 mesh of k-points shifted from Γ by 0.5 and 0.5 of a step, Gaussian smearing of 0.01 eV and a dipole correction. Each gas is one molecule in a box, at the same cutoff. Structures were converged on r²SCAN+rVV10's own forces, to 0.03 eV/Å unless a doubt says otherwise, by our optimiser, in which a learned potential only chooses the next point. Each energy is then a single point with a search for lower electronic states, magnetic ones included. The values in HSE06-D3(BJ), rev-vdW-DF2 and RPBE are such single points on r²SCAN+rVV10's structures, and not those methods' own minima or saddles. RPBE has no dispersion term, so can put a state that dispersion binds, as it does a large adsorbed molecule, far too high. The values on a finer k-mesh are single points on the same structures.", "search": "Paths were searched with the potential PET-MAD (PET-MAD-S 1.6, learned from r²SCAN without spin), with D3(BJ) added. From 1 choice of reacting atoms it relaxed 80 poses with the bonds half made, tried to climb from 16 of them to saddles, and drove the bonds from 10 other starts, and found 10 paths, repeats included. One of the lowest paths was then tried in DFT. A lower path, or another reaction altogether, may exist. Any barrier between the gas and the path's start wasn't searched for in DFT. Beside those counts, a second search from 40 new starts, with another learned potential, offered DFT no further path. The lowest product was also sought by a second search, from new starts.", "zero_point_terms": "They are harmonic, from the vibrations of 8 atoms at and around the reacting bonds, with all the others held.", "warnings": "The optimiser's points go through the program's interface for dynamics, which can warn of a trajectory's energy whenever the search jumps to an unrelated structure. A real change of electronic state at a given structure shows against its single point, and is then listed as a doubt."}, "known_errors": ["For five abstractions of H from silanes and germane by H or Br atoms in the gas, whose measured activation energies are 0.03 to 0.22 eV, r²SCAN+rVV10 and HSE06-D3(BJ) gave no barrier, and CCSD(T) on r²SCAN+rVV10's paths was 67% too low, so all missed our mark.", "In a random 44 steps with a whole barrier, a harder search from another seed moved that by a mean 0.04 eV (3%), and lowered no highest saddle by over 0.05 eV, but in two it found only a barrier 0.3 or 0.5 eV (5 or 48%) higher. Of eight with a partial or stray path, it lowered one by 1.05 eV (75% of those barriers' mean). Of 11 with no barrier, it gave a saddle in one. ", "Energies are electronic ones, extrapolated to no smearing, with no zero-point, thermal or entropy terms and no spin–orbit coupling. They hold for this slab and coverage, and the slab's size wasn't varied for this case."], "doubts": ["Semilocal DFT spreads an unpaired electron too widely, which usually lowers a radical's barriers, and can remove them.", "Spin–orbit coupling is left out. It would lower the freed halogen atom, so the reaction energy is too high, and more so for Br than for Cl.", "Some of these results are doubtful; see the notes after them."], "reacting_bonds": {"mechanism_searched": "The reacting Si atom takes Cl from the molecule, whose rest leaves as a radical.", "site_and_mechanism": "directly", "bonds_to_form": ["Si49–Cl80"], "bonds_to_break": ["Cl80–Cl81"]}, "outcome": "No barrier was found along this path. DFT followed it downhill to the reacted state. It starts 0.12 eV below the reactants apart, with the gas's nearest atom 3.7 Å from one of the surface's. The gas can also stay whole, as the adsorbed complex, and the barrier from that is unknown. The step's largest rise is from the path's end to the products apart.", "values": [{"quantity": "barrier from the path's start to its end", "definition": "No saddle was found, in r²SCAN+rVV10. The other methods didn't test that.", "eV": {"r²SCAN+rVV10": 0.0}}, {"quantity": "largest rise, with further reactions", "definition": "Each method's own largest rise from one state to a later one, between the reactants and the products, among the states that it calculated. In r²SCAN+rVV10 it's from the path's end to the products apart. It isn't that of the equation as written, since other bonds have changed too (in the path's end, Si53–Cl81 formed, and Si45–Si53 parted).", "eV": {"r²SCAN+rVV10": 1.9, "HSE06-D3(BJ)": 1.79, "rev-vdW-DF2": 1.84, "RPBE": 1.35, "r²SCAN+rVV10 on a finer k-mesh": 1.89}, "agreement": "The slab's 3 methods with dispersion span 0.11 eV, or 6% of r²SCAN+rVV10's value.", "zero_point_term_to_add_eV": {"r²SCAN+rVV10": -0.03}}, {"quantity": "adsorption energy", "definition": "The energy of the adsorbed complex less that of the reactants apart. It's negative where the gas binds, before it reacts. Only places near the reacting sites were searched.", "eV": {"r²SCAN+rVV10": -0.3, "HSE06-D3(BJ)": -0.33, "rev-vdW-DF2": -0.28, "RPBE": 0.1, "r²SCAN+rVV10 on a finer k-mesh": -0.3}, "agreement": "The slab's 3 methods with dispersion agree on the sign, and span 0.05 eV, or 17% of r²SCAN+rVV10's value. RPBE, without dispersion, has the opposite sign to r²SCAN+rVV10.", "zero_point_term_to_add_eV": {"r²SCAN+rVV10": 0.02}}, {"quantity": "reaction energy", "definition": "The energy of the products apart less that of the reactants apart. It's negative where the step releases energy. The surface after was relaxed from this path's end, and may not be in its lowest form.", "eV": {"r²SCAN+rVV10": -1.58, "HSE06-D3(BJ)": -1.56, "rev-vdW-DF2": -1.35, "RPBE": -1.23, "r²SCAN+rVV10 on a finer k-mesh": -1.58}, "agreement": "The slab's 3 methods with dispersion agree on the sign, and span 0.23 eV, or 15% of r²SCAN+rVV10's value. RPBE, without dispersion, has the same sign as r²SCAN+rVV10.", "zero_point_term_to_add_eV": {"r²SCAN+rVV10": 0.01}}, {"quantity": "reaction energy before anything leaves, with further reactions", "definition": "The energy of the path's end less that of the reactants apart. It isn't that of the equation as written, since other bonds have changed too (in the path's end, Si53–Cl81 formed, and Si45–Si53 parted).", "eV": {"r²SCAN+rVV10": -3.47, "HSE06-D3(BJ)": -3.35, "rev-vdW-DF2": -3.19, "RPBE": -2.58, "r²SCAN+rVV10 on a finer k-mesh": -3.47}, "agreement": "The slab's 3 methods with dispersion agree on the sign, and span 0.28 eV, or 8% of r²SCAN+rVV10's value. RPBE, without dispersion, has the same sign as r²SCAN+rVV10.", "zero_point_term_to_add_eV": {"r²SCAN+rVV10": 0.04}}, {"quantity": "desorption energy of what leaves, with further reactions", "definition": "The energy of the products apart less that of the path's end. It includes the surface's relaxation afterwards, and no barrier to it was searched for. It isn't that of the equation as written, since other bonds have changed too (in the path's end, Si53–Cl81 formed, and Si45–Si53 parted).", "eV": {"r²SCAN+rVV10": 1.9, "HSE06-D3(BJ)": 1.79, "rev-vdW-DF2": 1.84, "RPBE": 1.35, "r²SCAN+rVV10 on a finer k-mesh": 1.89}, "agreement": "The slab's 3 methods with dispersion agree on the sign, and span 0.11 eV, or 6% of r²SCAN+rVV10's value. RPBE, without dispersion, has the same sign as r²SCAN+rVV10.", "zero_point_term_to_add_eV": {"r²SCAN+rVV10": -0.03}}], "notes": ["A separate search over sites and conformers found no product of this equation alone that lies more than 0.05 eV below this path's."], "states": {"about": "All of these are r²SCAN+rVV10's, unless a key names another method. An atom's number is its place in the cell, and a bonded neighbour is any atom within about 1.3 times the sum of the covalent radii, which at a saddle can be a mere contact. Energies count from the surface before the step, with any arriving gas far away. Bader's charges are left out where their basins were doubtful, and on a slab with covalent bonds between like atoms, where their signs can mislead. Löwdin's are on another scale, and are too positive by the electrons that their orbitals miss, as their mean shows. Atoms' moments are Hirshfeld's. A slab's gap and edges are those of the whole thin slab at its k-points, surface states and underside included, so they aren't the material's own. Those points omit Γ, so they can overstate even the slab's gap, and serve only to compare states. Where a molecule has no bound empty level, its LUMO is a state of its box. The dipole is the whole cell's, and is positive where its positive end is on top.", "in_order": [{"state": "the surface before the step", "is": "a minimum", "bonded_neighbours_Å": {"Si49": "Si41 2.34, Si48 2.34, Si52 2.40"}, "loewdin_charges_e": {"Si49": 0.04, "mean of all atoms": 0.04}, "moments_muB": {"cell": 1.0, "Si49": 0.6}, "gap_eV": {"r²SCAN+rVV10": 1.1, "HSE06-D3(BJ)": 1.44}, "band_edges_from_the_vacuum_eV": {"r²SCAN+rVV10": {"highest_filled": -6.46, "lowest_empty": -5.36}, "HSE06-D3(BJ)": {"highest_filled": -6.73, "lowest_empty": -5.3}}, "dipole_e_Å": -0.89}, {"state": "the arriving gas", "is": "a molecule of Cl₂", "lengths_Å": {"Cl80–Cl81": 1.99}, "bonded_neighbours_Å": {"Cl80": "Cl81 1.99", "Cl81": "Cl80 1.99"}, "loewdin_charges_e": {"Cl80": 0.05, "Cl81": 0.05, "mean of all atoms": 0.05}, "homo_lumo_gap_eV": {"r²SCAN+rVV10": 3.47, "HSE06-D3(BJ)": 4.75}}, {"state": "the adsorbed complex", "is": "a minimum off the path, the lowest that was found with the gas whole, which may lie at another site", "energy_eV": -0.3, "lengths_Å": {"Cl80–Cl81": 2.0, "Cl81–F77": 2.83, "Cl80–Si49": 3.55}, "bonded_neighbours_Å": {"Si49": "Si48 2.33, Si41 2.34, Si52 2.39", "F77": "Si54 1.61", "Cl80": "Cl81 2.00", "Cl81": "Cl80 2.00"}, "loewdin_charges_e": {"Si49": 0.04, "F77": -0.47, "Cl80": 0.06, "Cl81": 0.07, "mean of all atoms": 0.04}, "moments_muB": {"cell": 1.0, "Si49": 0.56}, "gap_eV": {"r²SCAN+rVV10": 1.05, "HSE06-D3(BJ)": 1.38}, "dipole_e_Å": -0.8}, {"state": "the path's start", "is": "no minimum, but the point from which DFT's free relaxation began, as the potential's search placed it", "energy_eV": -0.12, "lengths_Å": {"Si49–Cl80": 3.79, "Cl80–Cl81": 2.0}}, {"state": "the path's end", "is": "a minimum", "energy_eV": -3.47, "lengths_Å": {"Si49–Cl80": 2.06, "Cl80–Cl81": 3.63}, "bonded_neighbours_Å": {"Si49": "Cl80 2.06, Si48 2.35, Si41 2.37, Si52 2.43", "Cl80": "Si49 2.06", "Cl81": "Si53 2.06"}, "loewdin_charges_e": {"Si49": 0.36, "Cl80": -0.19, "Cl81": -0.18, "mean of all atoms": 0.04}, "moments_muB": {"cell": -1.0, "Si45": -0.46}, "gap_eV": {"r²SCAN+rVV10": 0.76, "HSE06-D3(BJ)": 1.09}, "dipole_e_Å": -0.91, "other_bonds_since_the_reactants": "Si53–Cl81 formed, and Si45–Si53 parted"}, {"state": "the surface after the step", "is": "a minimum", "lengths_Å": {"Si49–Cl80": 2.06}, "bonded_neighbours_Å": {"Si49": "Cl80 2.06, Si48 2.35, Si41 2.35, Si52 2.42", "Cl80": "Si49 2.06"}, "loewdin_charges_e": {"Si49": 0.36, "Cl80": -0.19, "mean of all atoms": 0.04}, "gap_eV": {"r²SCAN+rVV10": 1.43, "HSE06-D3(BJ)": 1.89}, "band_edges_from_the_vacuum_eV": {"r²SCAN+rVV10": {"highest_filled": -6.66, "lowest_empty": -5.23}, "HSE06-D3(BJ)": {"highest_filled": -7.03, "lowest_empty": -5.14}}, "dipole_e_Å": -0.95}, {"state": "the leaving gas", "is": "an atom of Cl", "bonded_neighbours_Å": {"Cl81": "none"}, "loewdin_charges_e": {"Cl81": 0.01, "mean of all atoms": 0.01}, "moments_muB": {"molecule": 1.0, "Cl81": 1.0}}]}, "structures": {"about": "Positions in Å of the reacting groups and the atoms that hold them, with the vacuum along +z. The minima and saddles are r²SCAN+rVV10's. The slab is periodic in its plane, so two bonded atoms may be printed a cell apart.", "the path's start": "Si41 4.13 6.73 13.75; Si48 1.42 4.03 13.74; Si49 3.24 4.91 14.93; Si52 4.94 3.22 14.93; Si53 7.66 5.94 14.93; Cl80 3.39 4.89 18.72; Cl81 4.21 4.25 20.42", "the path's end": "Si41 4.12 6.73 13.76; Si48 1.42 4.00 13.70; Si49 3.19 4.91 14.95; Si52 4.87 3.16 14.93; Si53 7.16 5.81 15.52; Cl80 2.53 5.41 16.84; Cl81 6.14 5.29 17.24"}, "notes_on_the_results": {"doubts": ["By the path's end, Si53–Cl81 formed, and Si45–Si53 parted too. The equation doesn't show that, and the energies include it.", "A lower electronic state turned up at the path's end, and was relaxed there. The path itself was followed in a higher one.", "The program warned of the electronic state or energy of the path's start (changed spin)."]}, "run_times": ["r²SCAN+rVV10 relaxation, with the learned potential PET-MAD choosing the steps, 8 runs (79 to 81 atoms): 163 to 3,317 s each on 16 vCPUs (AMD EPYC, AMD EPYC 9755, Intel Xeon, Intel Xeon 6975P-C).", "r²SCAN+rVV10 single point, with a search for lower electronic states, 13 runs (79 to 81 atoms): 107 to 328 s each on 16 vCPUs (AMD EPYC, Intel Xeon, Intel Xeon 6975P-C).", "search for the step's paths with the learned potential PET-MAD and D3(BJ) (81 atoms): 661 s on 16 vCPUs (AMD EPYC).", "starts for a second search with the learned potential PET-MAD and D3(BJ) (81 atoms): 205 s on 8 vCPUs (AMD EPYC).", "searches for saddles and their ends with a learned potential, and not DFT (81 atoms): 150 s on one shared H100.", "r²SCAN+rVV10 relaxation of a molecule in the DFT code, with the learned potential PET-MAD choosing the steps, 2 runs (1 to 2 atoms): 18 to 77 s each on 8 vCPUs (AMD EPYC).", "r²SCAN+rVV10 single point of a molecule in the DFT code, with a search for lower electronic states, 4 runs (1 to 2 atoms): 18 to 366 s each on 8 vCPUs (AMD EPYC, AMD EPYC 9755).", "r²SCAN+rVV10 search for saddles and their ends in the DFT code, with the learned potential PET-MAD choosing the steps, 2 runs (81 atoms): 1,071 to 1,197 s each on 16 vCPUs (Intel Xeon).", "search for the lowest product with the learned potential PET-MAD and D3(BJ) (81 atoms): 103 s on 16 vCPUs (AMD EPYC).", "first guesses at the step's saddles with the learned potential PET-MAD and D3(BJ) (81 atoms): 158 s on 16 vCPUs (Intel Xeon).", "relaxations with a learned potential, and not DFT (80 atoms): 15 s on one shared H100.", "checks of the proposed structures with the learned potential PET-MAD and D3(BJ) (81 atoms): 23 s on 8 vCPUs (Intel Xeon).", "rev-vdW-DF2 single point of a molecule in the DFT code, with a search for lower electronic states, 2 runs (1 to 2 atoms): 14 to 84 s each on 8 vCPUs (AMD EPYC).", "RPBE single point of a molecule in the DFT code, with a search for lower electronic states, 2 runs (1 to 2 atoms): 6 to 26 s each on 8 vCPUs (AMD EPYC).", "HSE06-D3(BJ) single point of a molecule in the DFT code, with a search for lower electronic states, 2 runs (1 to 2 atoms): 15 to 34 s each on 8 vCPUs (AMD EPYC).", "rev-vdW-DF2 single point, with a search for lower electronic states (79 atoms): 54 s on 16 vCPUs (AMD EPYC).", "RPBE single point, with a search for lower electronic states (79 atoms): 59 s on 16 vCPUs (AMD EPYC).", "HSE06-D3(BJ) single point, with a search for lower electronic states (79 atoms): 21 s on one H200.", "rev-vdW-DF2 single points on 3 structures in the DFT code, with a search for lower electronic states (81 atoms): 218 s on 16 vCPUs (AMD EPYC).", "RPBE single points on 3 structures in the DFT code, with a search for lower electronic states (81 atoms): 308 s on 16 vCPUs (AMD EPYC 9755).", "HSE06-D3(BJ) single points on 3 structures in the DFT code, with a search for lower electronic states (81 atoms): 1,614 s on 16 vCPUs (Intel Xeon 6975P-C).", "r²SCAN+rVV10 single points on 3 structures in the DFT code, with a search for lower electronic states (81 atoms): 652 s on 16 vCPUs (AMD EPYC).", "r²SCAN+rVV10 force constants by finite differences in the DFT code, 4 runs (79 to 81 atoms): 738 to 2,081 s each on 16 vCPUs (AMD EPYC 9755).", "r²SCAN+rVV10 force constants by finite differences in the DFT code, 2 runs (1 to 2 atoms): 26 to 99 s each on 8 vCPUs (AMD EPYC)."]}